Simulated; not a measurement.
{"what": "The passage of one Bi atom through monolayer 1H-WSe₂ with a vacancy of one W and three of its Se neighbours (cut from the upper face).", "series": ["Metals through monolayer 1H-WSe₂ with a vacancy of one W and three of its Se neighbours (cut from the upper face) (the metal changes)", "Bi through openings in monolayer 1H-WSe₂ (the opening changes)"], "method": "Plane-wave PAW DFT in our DFT code, with a smooth cutoff about 450 eV, Gaussian smearing of 0.01 eV, a dipole correction and a search for lower electronic states at each minimum and top. Structures, and every value that names no other method, are from r²SCAN+rVV10 on Γ alone, at its own lattice constant. The values of HSE06+rVV10, rev-vdW-DF2, RPBE are single points at those structures, and not their own minima or saddles. HSE06's rVV10 has our DFT code's own fitted damping. RPBE has no dispersion. Each value under energies includes the change that r²SCAN+rVV10 gave on a Γ-centred 3×3 k-mesh. The periodic cell is neutral, with one guest, and the sheet free-standing, with no substrate, metal film or field. Energies are static, with no zero-point or thermal terms, and with collinear spin and no spin–orbit coupling.", "search": "The learned potential PET-MAD-S 1.6 proposed the structures: it dropped the atom on up to ten spots of each face (or of one, where they're alike) and put it at 16 random places in the sheet, all within 2.5 Å of the defect's middle, and relaxed 7 ways through, of which 1 had its minima relaxed in DFT. The minima and tops given here were then relaxed in r²SCAN+rVV10, with every atom free and the cell fixed, the tops by a climbing elastic band. The atom was also dropped into the widest channel in r²SCAN+rVV10 itself. The path is the lowest over all those hops, which may be joined through copies by symmetry. Hops that looked far lower than the highest weren't climbed. No path was tried on which the atom stays behind in place of one of the sheet's, so a lower route may exist. The landings and the path were chosen on the coarser k-mesh. In choosing the deepest minimum, one more within 0.15 eV of the lowest was also compared on the finer one.", "lab_check": "The barriers are unchecked, as we found no measured one for a metal's passage through a known opening. Against related measurements, mostly on supported sheets or bulk crystals, r²SCAN+rVV10 missed two of our marks. Taking a top under the free atom's energy plus 0.3 eV as passable, it gave 4 of 5 reported outcomes (3 of them inferred with DFT's help), but not the only one that was blocked, Au at bilayer silica. For K on graphene it gave a binding 46% (0.46 eV) stronger, and a height just over 7% lower, than those on graphite, against marks of 25% and 7%. It met our marks on 6 bond lengths in graphene's holes (1.2% off on average; 4 are EXAFS fits of N-doped carbon powders) and on adatoms' sites and magnetism (5 of 6 right, but not Co's site).", "known_errors": "The search can miss a lower path or minimum. A second one, with other random starts and twice the effort, moved 5 of 58 random cases' barriers by over 0.1 eV: one down by 0.4 eV (53%), and four up by 8 to 14%. Another learned potential led DFT to a barrier over 0.1 eV lower in 2 of 27 (by 4 to 5%), and to such a deeper minimum in 1 of 28 (by 7% of its binding). Cells about twice as large moved 10 barriers by 0.05 eV on average (1.5% of their mean, but 45% of the smallest), and their binding energies by up to 7%, though the cases that depend most on the k-mesh weren't among them. In 4 cases VASP, on the same structures, differed by up to 0.02 eV in the barrier (at most 8%) and up to 0.13 eV in the binding energy (29% of that one).", "definitions": "A minimum counts if the guest has pulled none of the sheet's atoms from its place and lies within 3.3 Å of the defect's axis, or else only where no other was found. A landing is the lowest such one that an atom dropped from that side relaxed into, which can lie within the sheet, or at which the proposed paths stopped at over 2.2 Å from the middle on that side, if the way from there has the same top. A barrier is the path's top over that landing, so it leaves out the energy to get away again afterwards. The binding energy is the free atom's and the empty sheet's, less that of the deepest minimum that counts, which needn't lie on the path. A height is over the sheet's middle plane, as that lies about the atom. The solid metal is rhombohedral Bi.", "empty_sheet": {"cell": "W26Se51", "unstrained_lattice_constant_A": 3.299, "faces_are_alike": false, "widest_straight_channel_radius_to_the_nuclei_A": 1.76, "cell_moment_muB": {"r²SCAN+rVV10": 0.0, "HSE06+rVV10": 0.0, "rev-vdW-DF2": 0.0, "RPBE": 0.0}, "highest_filled_and_lowest_empty_level_from_the_upper_vacuum_eV": {"r²SCAN+rVV10": [-5.17, -4.31], "HSE06+rVV10": [-5.39, -4.2]}, "about": "This is the lowest form that was found from starts near the plain cut. One whose atoms have hopped to other sites could be lower.", "largest_move_as_the_opening_relaxed_A": 2.64, "rebuilt": "Its lowest form that was found, which is used here, has moved one Se from a height of -1.7 to 0.9 Å."}, "free_atom_moment_muB": {"r²SCAN+rVV10": 3.0, "HSE06+rVV10": 3.0, "rev-vdW-DF2": 3.0, "RPBE": 3.0}, "outcome": "In r²SCAN+rVV10 the opening holds the atom 2.1 eV more tightly than the perfect sheet does, so getting away costs more than passing.", "energies": {"barrier_from_above_eV": {"r²SCAN+rVV10": 1.45, "HSE06+rVV10": 1.48, "rev-vdW-DF2": 1.33, "RPBE": 1.23}, "barrier_from_below_eV": {"r²SCAN+rVV10": 1.39, "HSE06+rVV10": 1.36, "rev-vdW-DF2": 1.29, "RPBE": 1.23}, "binding_energy_eV": {"r²SCAN+rVV10": 2.41, "HSE06+rVV10": 2.94, "rev-vdW-DF2": 2.62, "RPBE": 1.6}, "top_over_the_free_atom_eV": {"r²SCAN+rVV10": -0.96, "HSE06+rVV10": -1.46, "rev-vdW-DF2": -1.29, "RPBE": -0.36}, "deepest_minimum_over_the_solid_metal_eV": {"r²SCAN+rVV10": 0.13}, "top_over_the_solid_metal_eV": {"r²SCAN+rVV10": 1.59}, "deepest_minimum_over_an_adatom_on_the_perfect_sheet_eV": {"r²SCAN+rVV10": -2.12, "HSE06+rVV10": -2.6, "rev-vdW-DF2": -2.29, "RPBE": -1.66}, "top_over_an_adatom_on_the_perfect_sheet_eV": {"r²SCAN+rVV10": -0.67, "HSE06+rVV10": -1.12, "rev-vdW-DF2": -0.96, "RPBE": -0.42}}, "agreement": {"barrier_from_above": "The 4 functionals span 0.25 eV (17% of r²SCAN+rVV10's value), and agree on the sign.", "binding_energy": "The 4 functionals span 1.34 eV (56% of r²SCAN+rVV10's value), and agree on the sign.", "top_over_the_free_atom": "The 4 functionals span 1.10 eV (115% of r²SCAN+rVV10's value), and agree on the sign."}, "rates": {"about": "log₁₀ of the passages a second of an atom at the upper landing, by Arrhenius's law with an assumed, and not calculated, attempt frequency of 10¹³ per second. It leaves out getting away on the far side, and the atom's leaving by easier ways.", "at_100_C": {"r²SCAN+rVV10": -6.6, "HSE06+rVV10": -7.0, "rev-vdW-DF2": -5.0, "RPBE": -3.6, "spread_in_decades": 3.4}, "at_400_C": {"r²SCAN+rVV10": 2.1, "HSE06+rVV10": 1.9, "rev-vdW-DF2": 3.0, "RPBE": 3.8, "spread_in_decades": 1.9}}, "landing_from_above": {"height_A": 1.84, "nearest_neighbours_A": {"W": [2.82, 2.88]}, "guest_hirshfeld_moment_muB": 0.04, "guest_bader_charge_e": 0.31, "largest_move_of_a_sheet_atom_A": 0.27, "cell_moment_muB": {"r²SCAN+rVV10": 1.0, "HSE06+rVV10": 1.0, "rev-vdW-DF2": 1.0, "RPBE": 1.0}, "highest_filled_and_lowest_empty_level_from_the_upper_vacuum_eV": {"r²SCAN+rVV10": [-4.9, -4.52], "HSE06+rVV10": [-5.16, -4.42]}}, "landing_from_below": {"height_A": -2.22, "nearest_neighbours_A": {"W": [2.84, 2.84]}, "guest_hirshfeld_moment_muB": 0.08, "guest_bader_charge_e": 0.4, "largest_move_of_a_sheet_atom_A": 0.32, "cell_moment_muB": {"r²SCAN+rVV10": 1.0, "HSE06+rVV10": 1.0, "rev-vdW-DF2": 1.0, "RPBE": 1.0}, "highest_filled_and_lowest_empty_level_from_the_upper_vacuum_eV": {"r²SCAN+rVV10": [-4.98, -4.69], "HSE06+rVV10": [-5.22, -4.6]}}, "top_of_the_path": {"height_A": -1.19, "nearest_neighbours_A": {"W": [2.73, 3.13, 3.2], "Se": [2.77, 2.85, 2.88]}, "guest_hirshfeld_moment_muB": 0.07, "guest_bader_charge_e": 0.44, "largest_move_of_a_sheet_atom_A": 1.06, "cell_moment_muB": {"r²SCAN+rVV10": 1.0, "HSE06+rVV10": 1.0, "rev-vdW-DF2": 1.0, "RPBE": 1.0}, "highest_filled_and_lowest_empty_level_from_the_upper_vacuum_eV": {"r²SCAN+rVV10": [-5.08, -4.68], "HSE06+rVV10": [-5.33, -4.61]}, "energy_of_bending_the_sheet_alone_eV": 1.95}, "path": {"about": "From above to below, in r²SCAN+rVV10, without the finer mesh. Energies count from the landing from above, and the images' include the smearing's entropy.", "steps": [{"minimum_eV": 0.0, "height_A": 1.84, "nearest_neighbours_A": {"W": [2.82, 2.88]}}, {"hop": "climbed", "top_eV": 0.91, "images_height_A": [1.84, 1.41, 0.79, 0.35, 0.29, 0.3], "images_eV": [0.0, 0.42, 0.91, 0.79, 0.54, 0.53], "images_cell_moment_muB": [1.0, 1.0, 1.0, 1.0, 1.0, 1.0]}, {"minimum_eV": 0.53, "height_A": 0.3, "nearest_neighbours_A": {"Se": [2.7], "W": [3.02, 3.05, 3.24]}}, {"hop": "climbed", "top_eV": 1.46, "images_height_A": [0.3, -0.31, -1.19, -1.67, -2.09, -2.22], "images_eV": [0.53, 0.91, 1.46, 1.02, 0.29, 0.08], "images_cell_moment_muB": [1.0, 1.0, 1.0, 1.0, 1.0, 1.0]}, {"minimum_eV": 0.08, "height_A": -2.22, "nearest_neighbours_A": {"W": [2.84, 2.84]}}], "crosses_this_far_from_the_axis_A": 0.3}, "structures": {"about": "Cartesian positions in Å, from r²SCAN+rVV10, of the guest and of 24 of the sheet's atoms about its way.", "cell": [[14.846, 8.572, 0.0], [-14.846, 8.572, 0.0], [0.0, 0.0, 17.0]], "empty": ["W 4.91 -2.83 0.01", "W 3.30 0.01 -0.01", "Se 4.90 -0.91 1.67", "Se 4.91 -0.97 -1.68", "Se -3.05 1.76 1.53", "Se -3.29 1.90 -1.81", "Se 1.18 -0.68 0.91", "W -1.62 2.91 -0.21", "Se 0.07 1.68 -1.38", "Se -1.61 4.69 1.58", "W 1.68 2.93 -0.11", "Se 3.20 1.92 1.63", "Se 3.30 1.84 -1.72", "Se 1.62 4.75 1.62", "Se 1.69 4.78 -1.76", "W -1.69 -2.92 -0.11", "Se -0.06 -3.73 1.63", "Se 0.05 -3.77 -1.72", "W 1.64 -2.86 -0.01", "Se 3.24 -3.79 1.67", "Se 3.29 -3.77 -1.68", "Se -3.30 -3.78 1.62", "W -3.34 -0.05 -0.21", "Se -1.42 -0.90 -1.38"], "landing_from_above": ["Bi -0.01 1.76 1.91", "W 4.91 -2.83 -0.02", "W 3.39 0.01 -0.02", "Se 4.96 -0.93 1.66", "Se 4.95 -0.97 -1.73", "Se -3.31 1.80 1.59", "Se -3.31 1.88 -1.74", "Se 1.27 -0.64 0.89", "W -1.71 2.84 -0.07", "Se 0.08 1.86 -1.54", "Se -1.64 4.71 1.64", "W 1.75 2.91 -0.06", "Se 3.34 1.91 1.62", "Se 3.32 1.85 -1.74", "Se 1.66 4.75 1.66", "Se 1.67 4.80 -1.72", "W -1.70 -2.92 -0.09", "Se -0.07 -3.73 1.65", "Se 0.03 -3.77 -1.72", "W 1.62 -2.87 0.00", "Se 3.24 -3.78 1.65", "Se 3.27 -3.76 -1.69", "Se -3.31 -3.79 1.62", "W -3.36 -0.06 -0.12", "Se -1.35 -0.81 -1.18"], "landing_from_below": ["Bi 1.64 -0.95 -2.13", "W 4.92 -2.84 -0.04", "W 3.33 0.07 -0.09", "Se 4.89 -0.94 1.62", "Se 4.96 -0.95 -1.73", "Se -3.04 1.76 1.52", "Se -3.28 1.90 -1.81", "Se 1.36 -0.78 1.16", "W -1.61 2.91 -0.21", "Se 0.09 1.73 -1.47", "Se -1.60 4.68 1.58", "W 1.67 2.97 -0.15", "Se 3.17 1.95 1.60", "Se 3.34 1.96 -1.75", "Se 1.61 4.76 1.62", "Se 1.69 4.84 -1.76", "W -1.73 -2.94 -0.14", "Se -0.10 -3.73 1.61", "Se -0.02 -3.88 -1.75", "W 1.60 -2.93 -0.09", "Se 3.26 -3.77 1.62", "Se 3.30 -3.82 -1.73", "Se -3.31 -3.78 1.62", "W -3.32 -0.06 -0.20", "Se -1.43 -0.93 -1.42"], "top_of_the_path": ["Bi 0.95 -0.13 -1.07", "W 4.93 -2.83 0.08", "W 3.44 0.03 0.04", "Se 4.96 -0.94 1.78", "Se 4.97 -0.99 -1.64", "Se -2.92 1.74 1.36", "Se -3.29 1.87 -1.83", "Se 1.51 -0.90 1.53", "W -1.48 2.96 -0.39", "Se -0.02 2.25 -2.27", "Se -1.54 4.64 1.48", "W 1.52 2.92 -0.31", "Se 3.11 1.99 1.55", "Se 3.37 1.89 -1.75", "Se 1.56 4.68 1.49", "Se 1.71 4.85 -1.85", "W -1.84 -2.89 -0.12", "Se -0.15 -3.70 1.64", "Se 0.04 -3.72 -1.63", "W 1.72 -2.92 0.13", "Se 3.31 -3.85 1.78", "Se 3.31 -3.76 -1.61", "Se -3.36 -3.76 1.65", "W -3.40 -0.18 -0.23", "Se -1.72 -1.01 -1.70"]}, "run_times": ["relaxation with r²SCAN+rVV10 in our DFT code (3 atoms): 8 s on 8 vCPUs (AMD EPYC).", "starting structures, relaxed by the learned potential PET-MAD-S 1.6 (77 atoms): 71 s on 4 vCPUs (AMD EPYC).", "r²SCAN+rVV10 relaxations in our DFT code, with searches for lower electronic states, 32 runs (77 to 78 atoms): 154 to 832 s each on 16 vCPUs (AMD EPYC, AMD EPYC 9755, Intel Xeon).", "a search for resting places and paths, by the learned potential PET-MAD-S 1.6 (78 atoms): 893 s on 8 vCPUs (AMD EPYC).", "r²SCAN+rVV10 climbing elastic band in our DFT code, with a search for lower electronic states at its top, 2 runs (78 atoms): 1,882 to 2,326 s each on 16 vCPUs (AMD EPYC, Intel Xeon).", "single points in our DFT code, with searches for lower electronic states, by r²SCAN+rVV10, rev-vdW-DF2, RPBE, 6 runs (1 to 78 atoms): 51 to 1,876 s each on 16 vCPUs (AMD EPYC, AMD EPYC 9755, Intel Xeon).", "HSE06+rVV10 single point in our DFT code, started from r²SCAN+rVV10's, with searches for lower electronic states, 3 runs (78 atoms): 65 to 70 s each on one H100.", "single points in our DFT code, with searches for lower electronic states, by r²SCAN+rVV10 (77 atoms): 1,517 s on 16 vCPUs (Intel Xeon).", "HSE06+rVV10 single point in our DFT code, started from r²SCAN+rVV10's, with searches for lower electronic states, 2 runs (1 to 77 atoms): 17 to 62 s each on one H200.", "r²SCAN+rVV10 relaxation of the solid metal in our DFT code (2 atoms): 22 s on 8 vCPUs (AMD EPYC)."]}